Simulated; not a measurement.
{"formula": "Ba2LaSbO6", "space_group": "C2/m", "property": "band gap", "method": {"name": "HSE06, without phonons or spin–orbit coupling, but for the values that name the coupling", "program": "dft"}, "notes": ["The change that spin–orbit coupling makes to the gap is from HSE06 made self-consistent with it.", "Coordinates of k are in the reciprocal axes of the conventional cell."], "structure": {"cell": {"a": 10.554, "b": 6.095, "c": 6.152, "beta": 125.24}, "sites": [["Ba", "4i", 0.2481, 0, 0.7441], ["La", "2a", 0, 0, 0], ["Sb", "2d", 0, 0.5, 0.5], ["O", "4i", 0.2721, 0, 0.2139], ["O", "8j", 0.0312, 0.2689, 0.3045]], "relaxed_in": "r²SCAN", "starting_structure": "a calculated one from the Materials Project"}, "values": {"band_gap_eV": 5.8, "gap_type": "indirect, but nearly direct", "valence_top_at": "zone-boundary point k = (0.5, 0.5, −0.5)", "conduction_bottom_at": "zone-boundary point k = (1, 0, 0)", "least_direct_gap_eV": 5.83, "least_direct_gap_at": "zone-boundary point k = (1, 0, 0)", "band_gap_with_spin_orbit_eV": 5.81, "least_direct_gap_with_spin_orbit_eV": 5.83}, "ground_state": {"method": "r²SCAN", "program": "dft", "energy_above_hull_meV_per_atom": 0, "band_gap_eV": 4.79, "band_gap_with_spin_orbit_eV": 4.8, "magnetic_order": "none"}, "notes_on_the_results": {"notes": ["The remaining notes are on the crystal's structure and ground state.", "The crystal's relaxation began in space group P2_1/c with 20 atoms in the primitive cell, and ended within 0.03 Å of the higher symmetry of space group C2/m."], "on_the_method": {"known_error": "In our tests on crystals other than halides to which it gave 4 to 6 eV, HSE06 missed 14 measured band gaps by 0.4 eV on average, nearly always too narrow, and 28 edges of absorption by as much, either way."}}, "run_times": {"this_property": ["HSE06 single point with band energies, 2 runs (10 atoms, 3×3×3 k-mesh): 8 s (bands at 3 k-points) and 10 s (bands at 2 k-points) on 16 vCPUs (AMD EPYC).", "HSE06+SOC single point with band energies (10 atoms, 3×3×3 k-mesh, bands at 2 k-points): 49 s on 16 vCPUs (AMD EPYC).", "Together these used 18 vCPU-minutes."]}}